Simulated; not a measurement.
{"step": "HCOOH* → HCOO* + H*", "face": "Co(0001)", "about": "Part of a network of reactions for the thermal atomic layer deposition of Co on itself. The slab was cut from the crystal at rev-vdW-DF2's lattice (a = 2.478, c = 4.003 Å), and is 6.0 Å thick, with its lowest 50% of atoms held. It's a magnet in rev-vdW-DF2, with up to 1.7 μB on an atom, and the learned potentials that proposed its structures take no spin. In rev-vdW-DF2's tests of this slab with Cl, CO and an adatom, a finer k-mesh than the energies' moved an energy of adsorption by up to 0.02 eV (1.2%), a wider cell (where the site was the same) by 0.01 eV (0.7%), and more held layers by 0.02 eV (0.9%), where the percentages are of those energies' mean size. r²SCAN+rVV10 makes the clean slab a stronger magnet than rev-vdW-DF2 does (1.80 μB an atom against 1.67), and can stand apart on it: counted from CH₄ and H₂, it puts a C atom 0.67 eV higher, against at most 0.13 on the pure metals without spin.", "method": "Plane-wave PAW DFT in our DFT code. rev-vdW-DF2 made the structures and vibrations, from starts that learned potentials proposed, and r²SCAN+rVV10, optB88-vdW and RPBE are single points on those structures. optB88-vdW is close kin to rev-vdW-DF2, so their agreement shows little, and RPBE has no dispersion, so it binds large fragments too weakly. A star marks what is adsorbed. Each fragment is alone in its cell on a clean face, where a film that grows is crowded and rough. Energies are electronic, with no zero-point energy unless they say so. The slab is Co64, with its lowest 32 atoms held, in a cell of 0.85 nm² by 22.5 Å, with a dipole correction. Its k-mesh is 2×2 shifted for structures and 3×3 shifted for energies, which are extrapolated from a Gaussian smearing of 0.2 eV. Each energy had a search for lower electronic states. rev-vdW-DF2's also tested for a magnet, and the other methods have spin only where it found one. Wavenumbers are with the slab held still, so by the reduced mass the stretch of a bond to one of its atoms is too low, by up to about half where that atom is much the lighter. Reactants and products are each at their lowest found, and apart, from runs that aren't among those timed here. Free molecules and solids were relaxed in rev-vdW-DF2 too, in cells and meshes of their own, and each method has one cutoff for them and the slab. Atoms count as bonded within 1.22 times the sum of their covalent radii plus 0.1 Å, and hollows of different stacking aren't told apart.", "search": "The learned potential PET-MAD began 18 scans and 40 guesses with the bonds half made, and refined the lowest, which it also tried at 24 other places. Another learned potential climbed from 32 copies of the lowest tops. DFT tried 4 of the lowest paths, and a lower one may exist. Moves between sites and conformers are taken to be faster than the step. One calculator jumped between all these structures, which is the likely cause of any warning on its trajectory's energy.", "known_errors": ["Against 15 barriers of small molecules on Ru, Rh, Ir and NiAl, derived from measurements (three are those of functionals that match molecular beams, one of them RPBE), the mean absolute error was 0.41 eV (46% of the mean size) in rev-vdW-DF2, 0.50 (55%) in r²SCAN+rVV10, 0.35 (39%) in optB88-vdW and 0.16 (18%) in RPBE. On average rev-vdW-DF2 put the 7 from the gas 0.56 eV (77%) too low, the 5 splittings on the surface 0.29 eV (31%) too low and the 3 recombinations 0.28 eV (22%) too high. In rev-vdW-DF2, 29 differences between them of over 0.2 eV (0.87 on average) were 58% off, and 86% had the right sign. So rev-vdW-DF2 missed our pass mark (0.2 eV and 25%, with differences under 50% off and 85% right in sign). RPBE met it. Trends between faces are barely tested. No measured case had a halogen, a precursor or a large ligand, or was on Mo or a silicide.", "A random 162 steps were searched again on PET-MAD alone, about three times as hard and from another seed. In rev-vdW-DF2 its top was over 0.1 eV lower (about 14% of a typical barrier) in 24, and that much higher in 11. Only 10 of the lower ones were converged saddles that lead to the products, and those were at most 0.5 eV lower.", "As a test of the program alone, VASP made r²SCAN+rVV10 single points on the same structures for 1099 steps of smaller fragments without spin. Its barriers differed from our DFT code's by a mean 0.004 eV (0.6% of their mean size), and by at most 0.03."], "outcome": "The top is a saddle that was converged on DFT's forces, with a negative curvature along its mode. DFT relaxations from its two sides gave the structures before and after it. Those could stop at 0.05 eV/Å, so either may be a shelf and no true minimum.", "top_above_the_reactants_eV": {"rev-vdW-DF2": 0.36, "r²SCAN+rVV10": 0.41, "optB88-vdW": 0.37, "RPBE": 0.47, "range": "0.11 eV, 27% of their mean size (0.05 eV without RPBE)"}, "top_above_the_free_molecule_eV": {"rev-vdW-DF2": -0.29, "r²SCAN+rVV10": -0.38, "optB88-vdW": -0.32, "RPBE": 0.43, "range": "0.81 eV, 228% of their mean size (0.09 eV without RPBE)", "signs": "differ, but only by RPBE's"}, "reaction_energy_eV": {"rev-vdW-DF2": -0.85, "r²SCAN+rVV10": -0.94, "optB88-vdW": -0.87, "RPBE": -0.61, "range": "0.33 eV, 40% of their mean size (0.09 eV without RPBE)", "signs": "agree"}, "rates": {"about": "By transition-state theory, at kT/h over the highest in free energy of the top and the two sides, with no tunnelling, diffusion or count of equivalent paths. Where two fragments meet, a constant is per site, and is to be multiplied by both coverages. The adsorbate's atoms vibrate harmonically on a rigid slab, with imaginary modes and those under 50 cm⁻¹ raised to that, which understates the entropy of what is loosely bound.", "°C": [200, 300, 400], "forward": {"rev-vdW-DF2_zero_point_change_to_the_top_eV": -0.2, "rev-vdW-DF2_prefactor_over_the_top_at_300_°C_per_s": "8.7e+12", "log10_rate_constant_per_s": {"rev-vdW-DF2": [11.1, 11.5, 11.8], "r²SCAN+rVV10": [10.6, 11.1, 11.4], "optB88-vdW": [11.1, 11.5, 11.8], "RPBE": [10.0, 10.6, 11.0], "range": [1.1, 0.9, 0.8], "range_without_RPBE": [0.5, 0.4, 0.4]}}, "backward": {"rev-vdW-DF2_zero_point_change_to_the_top_eV": -0.1, "rev-vdW-DF2_prefactor_over_the_top_at_300_°C_per_s": "5.7e+13", "log10_rate_constant_per_s": {"rev-vdW-DF2": [1.8, 4.0, 5.5], "r²SCAN+rVV10": [0.3, 2.8, 4.5], "optB88-vdW": [1.6, 3.8, 5.4], "RPBE": [3.2, 5.2, 6.5], "range": [2.9, 2.4, 2.0], "range_without_RPBE": [1.5, 1.2, 1.0]}}, "from_the_gas": {"about": "Of an ideal gas that is trapped at every collision, and then either leaves or takes this step, on 15 sites a nm².", "collisions_per_site_and_s_at_10_Pa": [12000.0, 11000.0, 10000.0], "log10_chance_per_collision": {"rev-vdW-DF2": [0.0, -0.1, -0.2], "r²SCAN+rVV10": [0.0, 0.0, -0.1], "optB88-vdW": [0.0, -0.1, -0.1], "RPBE": [-6.3, -5.7, -5.2], "range": [6.3, 5.7, 5.1], "range_without_RPBE": [0.0, 0.1, 0.1]}}}, "in_rev-vdW-DF2": {"apart": {"HCOOH*": "O to 1 Co", "H*": "H to 3 Co", "HCOO*": "O to 1 Co (×2)"}, "along_the_path": {"before": {"eV_against_the_top_on_the_structures_mesh": -0.36, "parting_O4–H5_Å": 1.02, "bonded": "O to 1 Co"}, "top": {"eV_against_the_top_on_the_structures_mesh": 0.0, "parting_O4–H5_Å": 1.48, "bonded": "O to 1 Co; H to 2 Co"}, "after": {"eV_against_the_top_on_the_structures_mesh": -1.2, "parting_O4–H5_Å": 3.9, "bonded": "O to 1 Co (×2); H to 3 Co"}}, "at_the_top": {"bonds_to_the_slab_Å": {"O1–Co(s)": [1.97], "H5–Co(s)": [1.79, 1.79]}, "own_bonds_Å": {"O1–C2": 1.27, "C2–H3": 1.11, "C2–O4": 1.26}, "bader_charge_e": -0.52, "bader_charges_e": {"O1": -1.14, "C2": 1.58, "H3": 0.08, "O4": -1.07, "H5": 0.04}, "work_function_eV": {"clean": 5.21, "with_it": 4.99}, "d_band_centre_of_the_bonded_atoms_when_clean_eV": -1.39, "moment_of_the_cell_μB": {"clean": 106.89, "with_it": 106.51}, "largest_move_of_a_slab_atom_Å": 0.13, "wavenumbers_cm-1": "747i 27i 48 85 242 287 303 524 775 825 972 1291 1311 1525 2917", "structure_Å": "O1 0.00 0.00 2.06; C2 -0.80 0.46 2.94; H3 -0.50 0.28 3.99; O4 -1.88 1.08 2.74; H5 -2.06 1.19 1.28; Co(s) -0.30 0.18 0.13; Co(s) -1.56 2.35 0.00; Co(s) -2.81 0.19 0.00"}}, "notes": ["No barrier was sought between the gas and its adsorbed state."], "run_times": ["a search for a fragment's poses with the learned potential PET-MAD (69 atoms): 400 s on 16 vCPUs (AMD EPYC).", "a search for a step's saddles with the learned potential PET-MAD (69 atoms): 1,472 s on 16 vCPUs (AMD EPYC).", "rev-vdW-DF2 search for a saddle and its ends in our DFT code, with the learned potential PET-MAD choosing the steps, 2 runs (69 atoms): 704 to 1,697 s each on 16 vCPUs (AMD EPYC).", "rev-vdW-DF2 relaxation of a slab in our DFT code (64 atoms): 82 s on 16 vCPUs (Intel Xeon).", "rev-vdW-DF2 single point on a slab in our DFT code, with a search for lower electronic states, 3 runs (64 to 69 atoms): 136 to 294 s each on 16 vCPUs (AMD EPYC, Intel Xeon).", "r²SCAN+rVV10 single point on a slab in our DFT code, with a search for lower electronic states, 2 runs (64 to 69 atoms): 241 to 520 s each on 16 vCPUs (AMD EPYC, Intel Xeon).", "optB88-vdW single point on a slab in our DFT code, with a search for lower electronic states, 2 runs (64 to 69 atoms): 156 to 277 s each on 16 vCPUs (AMD EPYC, Intel Xeon).", "RPBE single point on a slab in our DFT code, with a search for lower electronic states, 2 runs (64 to 69 atoms): 124 to 458 s each on 16 vCPUs (AMD EPYC, Intel Xeon).", "searches for saddles and their ends with a learned potential, and not DFT (69 atoms): 24 s on one shared H100.", "rev-vdW-DF2 force constants of an adsorbate by finite differences in our DFT code (69 atoms): 585 s on 16 vCPUs (AMD EPYC)."]}